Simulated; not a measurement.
{"formula": "LiCa2Rh2", "space_group": "Immm", "property": "relaxed structure and formation energy", "method": {"name": "r²SCAN", "program": "dft", "known_error": "On alloys and other crystals with few anions or none in our tests, it missed measured formation enthalpies by 0.05 eV per atom and volumes by 1.5% on average. Its competing phases and elements may have used any of our builds. Put on one zero, their energies agreed within 0.13 meV per atom in nine of ten, but about one magnetic run in fifty ended in another state."}, "notes": ["A learned potential took the relaxation's first steps, and DFT finished it. No distortion of lower symmetry was looked for, except any that an order of spins or orbitals brings, so the crystal may be unstable against one.", "The hull is built from a list of measured and predicted phases of these elements, in the same method. Most of those were relaxed by a learned potential and then loosely by DFT, which in a few left the potential's cell as it was.", "In our tests the cohesive energies of 22 transition metals missed by 0.4 eV per atom on average, and a compound carries its elements' errors in proportion.", "The states at the Fermi level are averaged over about 0.1 eV.", "The formation energy is relative to bcc Li, fcc Ca and fcc Rh.", "Our list of phases has no other structure of this formula, so none was compared.", "The calculation leaves out spin–orbit coupling, which is strong on Rh, and can change or remove the moments, and with them the order and any gap.", "r²SCAN can give a metal moments that are too large, or that the real one lacks, and can choose the wrong order."], "structure": {"cell": {"a": 4.444, "b": 5.211, "c": 8.87}, "sites": [["Li", "2a", 0, 0, 0], ["Ca", "4j", 0.5, 0, 0.3056], ["Rh", "4h", 0, 0.246, 0.5]], "relaxed_in": "r²SCAN", "before_relaxation": {"source": "a calculated one from the Alexandria database", "space_group": "Immm", "cell": {"a": 4.424, "b": 5.331, "c": 8.816}, "sites": [["Li", "2a", 0, 0, 0], ["Ca", "4j", 0.5, 0, 0.3051], ["Rh", "4h", 0, 0.2452, 0.5]]}}, "values": {"formation_energy_eV_per_atom": -0.328, "energy_above_hull_meV_per_atom": 0, "cohesive_energy_eV_per_atom": 3.65, "band_gap_eV": 0.0, "states_at_fermi_level_per_eV_per_atom": 0.36, "unenhanced_sommerfeld_coefficient_mJ_per_K2_per_mol_of_atoms": 0.84, "density_g_per_cm3": 4.74, "volume_Å3_per_atom": 20.54, "magnetic_order": "antiferromagnetic", "kind_of_order_is_decided_in_this_method": true, "net_moment_μB_per_formula_unit": 0.0, "dimensions_of_bonding": 3, "is_polar": false, "nearest_neighbours_Å": {"Rh–Rh": 2.56, "Li–Rh": 2.59, "Ca–Rh": 3.02}, "neighbours": {"Li": "4 Rh at 2.59 Å and 8 Ca (4 at 3.12 and 4 at 3.51 Å) [distorted icosahedron]", "Ca": "6 Rh (2 at 3.02 and 4 at 3.09 Å), 4 Li (2 at 3.12 and 2 at 3.51 Å) and 5 Ca (1 at 3.45 and 4 at 3.56 Å)", "Rh": "2 Rh at 2.56 and 2.65 Å, 2 Li at 2.59 Å and 6 Ca (2 at 3.02 and 4 at 3.09 Å)"}, "lowest_mixture_of_other_formulas": [{"formula": "LiCa2Rh3", "space_group": "R-3m", "share_of_atoms": 0.654, "formation_energy_eV_per_atom": -0.367, "structure_is_by_analogy": true}, {"formula": "Ca5Rh2", "space_group": "C2/c", "share_of_atoms": 0.255, "formation_energy_eV_per_atom": -0.333, "structure_is_from": "Alexandria"}, {"formula": "Li", "share_of_atoms": 0.091}], "energy_above_that_mixture_meV_per_atom": -3}, "notes_on_the_results": {"notes": ["The relaxed crystal is itself among the listed phases, one from Alexandria."]}, "run_times": {"relaxation_and_ground_state": ["The learned potential PET-MAD, first guess at the structure, which DFT may not use (5 atoms): 16 s on 4 vCPUs (AMD EPYC).", "r²SCAN single point, 8 runs: from 3 s (5 atoms, 300 k-points, light settings) to 17 s (5 atoms, 960 k-points, spin-polarised) on 4 vCPUs (AMD EPYC), summing to 61 s.", "r²SCAN single point, 7 runs (10 atoms, spin-polarised): from 6 s (192 k-points, light settings) to 10 s (480 k-points) on 16 vCPUs, summing to 55 s.", "r²SCAN relaxation (5 atoms, 432 k-points, spin-polarised, 6 steps): 11 s on 16 vCPUs (Intel Xeon).", "r²SCAN single point (5 atoms, 300 k-points, spin-polarised, light settings): 27 s on 4 vCPUs (AMD EPYC).", "r²SCAN single point with band energies (10 atoms, 480 k-points, bands at 315 k-points, spin-polarised): 44 s on 16 vCPUs (Intel Xeon).", "Together these used 36 vCPU-minutes."]}}